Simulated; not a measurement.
{"formula": "Ca6Sn2NF", "space_group": "Fm-3m", "property": "electronic permittivity and Born charges", "method": {"name": "HSE06 perturbation theory, with the ions held, on the structure from r²SCAN", "program": "dft", "known_error": "In our tests of HSE06 on 19 crystals without moments, the electronic permittivity was typically 2% from the measured one, and at worst 35% too low."}, "notes": ["The indices and the reflectance, at normal incidence, hold well below the gap and above the vibrations, and the polarisability is by Clausius and Mossotti's relation.", "Tensors have x along a and y in the plane of a and b, and a Born tensor is that of the atom at its site's listed position, with a row for each direction of the field.", "The structure's stability wasn't tested in HSE06.", "The values leave out spin–orbit coupling.", "The remaining notes are on the crystal's structure and ground state.", "With spin–orbit coupling a gap in r²SCAN is usually too narrow, so it needn't be nearer the real one than the gap without."], "caution": "Some of these results are doubtful; see the notes after them.", "structure": {"cell": {"a": 9.78}, "sites": [["Ca", "24e", 0.241, 0, 0], ["Sn", "8c", 0.25, 0.25, 0.25], ["N", "4a", 0, 0, 0], ["F", "4b", 0.5, 0.5, 0.5]], "relaxed_in": "r²SCAN", "starting_structure": "a calculated one from the Materials Project"}, "values": {"electronic_permittivity": 12.5, "refractive_index": 3.53, "principal_refractive_indices": [3.531, 3.531, 3.531], "birefringence": 0.0, "reflectance_below_the_gap": 0.312, "electronic_polarisability_Å3_per_formula_unit": 44.3, "electronic_permittivity_tensor": [[12.5, 0, 0], [0, 12.5, 0], [0, 0, 12.5]], "born_charges_e": [{"site": "Ca", "mean": 2.21, "tensor": [[1.55, 0, 0], [0, 2.54, 0], [0, 0, 2.54]]}, {"site": "Sn", "mean": -3.54}, {"site": "N", "mean": -3.68}, {"site": "F", "mean": -2.48}]}, "ground_state": {"method": "r²SCAN", "program": "dft", "energy_above_hull_meV_per_atom": 0, "magnetic_order": "none"}, "notes_on_the_results": {"notes": ["Where the gap without exact exchange is narrow or closed, as it is here, HSE06's electronic permittivity can be far off.", "The remaining notes are on the crystal's structure and ground state.", "In r²SCAN, a gap as narrow as this crystal's is often half the real one, or less."]}, "run_times": {"this_property": ["HSE06 single point (10 atoms, 4×4×4 k-mesh): 16 s on 16 vCPUs (Intel Xeon).", "HSE06 DFPT permittivity and Born charges with their ground state (10 atoms, 4×4×4 k-mesh, 8×8×8 non-uniform k-mesh for the field's response in a reduced basis, 3×3×3 k-mesh for the exact exchange in that response): 5.0 min on 32 vCPUs (Intel Xeon).", "Together these used 2.7 vCPU-hours."]}}